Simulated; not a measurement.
{"formula": "K2TeO3", "space_group": "P-3", "property": "infrared spectrum", "method": {"name": "r²SCAN, from the harmonic vibrations at Γ and the Born charges", "program": "dft", "known_error": "In our tests of r²SCAN on 200 measured infrared and Raman lines of 41 crystals, half of the frequencies were within 1.6% and nine in ten within 7%, soft ones worst, but no intensity was compared with a measurement."}, "notes": ["By symmetry, the optical modes are 5Ag + 5Eg, seen in Raman spectra alone; and 6Au + 6Eu, seen in infrared spectra alone.", "Only a few kinds of bond are examined in naming a mode's motion, so it may also stretch others.", "The lines are at their harmonic, transverse frequencies. Stability away from Γ wasn't calculated. Intensities are areas, averaged over directions and for a mole of the formula as it's written. A relative one has the largest as 100, and is null where symmetry forbids the line. Brackets give the direction of the field that is absorbed. Only the main shares of the kinetic energy are given.", "The values leave out spin–orbit coupling.", "The remaining notes are on the crystal's structure and ground state.", "The gap in r²SCAN is typically 20 to 30% too narrow, by our tests."], "values": {"infrared_active_lines": 12, "strongest_line_cm-1": 715, "its_intensity_km_per_mol": 977, "total_intensity_km_per_mol": 1765, "highest_polar_longitudinal_frequency_cm-1": 772, "lines": [{"frequency_cm-1": 72, "symmetry": "Eg", "relative_intensity": null, "raman_active": true, "kinetic_energy": "Te 71%, O 19%", "motion": "shifts TeO₃ groups"}, {"frequency_cm-1": 93, "symmetry": "Ag", "relative_intensity": null, "raman_active": true, "kinetic_energy": "Te 64%, O 20%, K 16%", "motion": "shifts TeO₃ groups"}, {"frequency_cm-1": 95, "symmetry": "Eg", "relative_intensity": null, "raman_active": true, "kinetic_energy": "O 84%", "motion": "turns TeO₃ groups"}, {"frequency_cm-1": 98, "symmetry": "Eu (⊥ c)", "relative_intensity": 8, "raman_active": false, "kinetic_energy": "K 52%, O 46%"}, {"frequency_cm-1": 104, "symmetry": "Au (∥ c)", "relative_intensity": 0, "raman_active": false, "kinetic_energy": "K 79%, O 18%"}, {"frequency_cm-1": 110, "symmetry": "Eu (⊥ c)", "relative_intensity": 2, "raman_active": false, "kinetic_energy": "K 65%, Te 21%"}, {"frequency_cm-1": 127, "symmetry": "Au (∥ c)", "relative_intensity": 4, "raman_active": false, "kinetic_energy": "O 50%, K 42%"}, {"frequency_cm-1": 131, "symmetry": "Eg", "relative_intensity": null, "raman_active": true, "kinetic_energy": "K 80%, O 15%"}, {"frequency_cm-1": 135, "symmetry": "Ag", "relative_intensity": null, "raman_active": true, "kinetic_energy": "K 55%, O 30%, Te 16%"}, {"frequency_cm-1": 140, "symmetry": "Eu (⊥ c)", "relative_intensity": 10, "raman_active": false, "kinetic_energy": "K 66%, O 29%"}, {"frequency_cm-1": 147, "symmetry": "Ag", "relative_intensity": null, "raman_active": true, "kinetic_energy": "O 72%, K 28%", "motion": "turns TeO₃ groups"}, {"frequency_cm-1": 154, "symmetry": "Eu (⊥ c)", "relative_intensity": 8, "raman_active": false, "kinetic_energy": "K 86%"}, {"frequency_cm-1": 156, "symmetry": "Au (∥ c)", "relative_intensity": 4, "raman_active": false, "kinetic_energy": "K 56%, O 37%"}, {"frequency_cm-1": 177, "symmetry": "Au (∥ c)", "relative_intensity": 5, "raman_active": false, "kinetic_energy": "K 90%"}, {"frequency_cm-1": 303, "symmetry": "Eu (⊥ c)", "relative_intensity": 12, "raman_active": false, "kinetic_energy": "O 93%", "motion": "bends TeO₃ groups"}, {"frequency_cm-1": 306, "symmetry": "Eg", "relative_intensity": null, "raman_active": true, "kinetic_energy": "O 94%", "motion": "bends TeO₃ groups"}, {"frequency_cm-1": 326, "symmetry": "Au (∥ c)", "relative_intensity": 17, "raman_active": false, "kinetic_energy": "O 77%, Te 21%", "motion": "bends TeO₃ groups"}, {"frequency_cm-1": 359, "symmetry": "Ag", "relative_intensity": null, "raman_active": true, "kinetic_energy": "O 86%", "motion": "bends TeO₃ groups"}, {"frequency_cm-1": 715, "symmetry": "Eu (⊥ c)", "relative_intensity": 100, "raman_active": false, "kinetic_energy": "O 87%", "motion": "stretches Te–O antisymmetrically"}, {"frequency_cm-1": 715, "symmetry": "Eg", "relative_intensity": null, "raman_active": true, "kinetic_energy": "O 87%", "motion": "stretches Te–O antisymmetrically"}, {"frequency_cm-1": 759, "symmetry": "Au (∥ c)", "relative_intensity": 11, "raman_active": false, "kinetic_energy": "O 93%", "motion": "stretches Te–O symmetrically"}, {"frequency_cm-1": 765, "symmetry": "Ag", "relative_intensity": null, "raman_active": true, "kinetic_energy": "O 93%", "motion": "stretches Te–O symmetrically"}]}, "structure": {"cell": {"a": 6.293, "c": 7.045}, "sites": [["K", "1a", 0, 0, 0], ["K", "1b", 0, 0, 0.5], ["K", "2d", "1/3", "2/3", 0.1211], ["Te", "2d", "1/3", "2/3", 0.6419], ["O", "6g", 0.1058, 0.3792, 0.7635]], "relaxed_in": "r²SCAN", "starting_structure": "a measured one from the Crystallography Open Database"}, "ground_state": {"method": "r²SCAN", "program": "dft", "energy_above_hull_meV_per_atom": 0, "magnetic_order": "none"}, "notes_on_the_results": {"notes": ["The Born charges, as means over directions and each element's atoms, are 1.20 for K, 2.11 for Te and −1.50 for O. A line's dipole needn't follow from the mean Born charges, since their principal values run from 1.42 to 2.45 for Te and from −2.30 to −1.06 for O."]}, "run_times": {"this_property": ["r²SCAN DFPT Γ-point phonons, permittivity and Born charges with their ground state (12 atoms, 4×4×4 k-mesh, further k-points of its own for the field's response): 24 s on 16 vCPUs (AMD EPYC)."]}}